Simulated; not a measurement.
{"formula": "Cu2MgSiSe3S", "space_group": "Cm", "property": "point defect", "of": {"defect": "interstitial H"}, "method": {"name": "r²SCAN supercell at one k-point, searched from several starting structures in PBEsol, corrected for its size, and set against HSE06's band edges", "program": "VASP 6.6.1, with our DFT code for the band edges and the permittivity, and pydefect 0.10.1 for the correction", "known_error": "Hydrogen's levels were 0.07 eV from measured ones on average in eight semiconductors; formation energies were 0.5 eV off for Schottky and Frenkel pairs, nearly all in halides, and a like calculation of neutral oxygen vacancies was 0.8 eV off."}, "notes": ["Charges from +1 to −1 were calculated, in a supercell of 48 atoms whose images lie 10.3 Å apart. There, at one mean-value k-point, away from Γ, VASP relaxed twelve defect structures with PBEsol, and then, with r²SCAN, the best at each charge that the defect held. A relaxation stops, often at its first step in the second functional, once it is predicted to gain under 4 meV more in the first or 8 meV in the second, and that gain is counted. One that runs out of steps may have up to 50 meV left. The size correction (after Kumagai and Oba) uses a static permittivity of 8.8 to 9.1 by axis.", "H₂ is taken as no richer than at 1000 K and 1 bar, and all else is at 0 K. Steam and hydrogen's other gaseous compounds are counted only as solids at 0 K, so in a crystal that hydrogen reduces easily the true formation energy is higher.", "Only its likeliest places were calculated, so a lower one may have been missed. Only the nearest neighbours are listed, so longer bonds may be left out.", "The remaining notes are on the crystal's structure and ground state.", "r²SCAN puts Cu's and Ag's filled d levels too high, so such a compound's gap is typically 0.6 to 1.1 eV too narrow, and can close."], "values": {"host_band_gap_eV": 2.22, "stable_charges": [1, -1], "transition_levels": [{"charges": "+1/-1", "above_valence_band_eV": 0.93, "below_conduction_band_eV": 1.29}], "formation_energy_with_fermi_level_at_valence_band_top_eV": {"+1": 0.99, "-1": 2.85}, "formation_energy_with_fermi_level_in_mid_gap_eV": 1.74, "growth_for_these_energies": {"favours_the_defect": "most", "chemical_potentials_from_elements_at_0_K_eV": {"H": -0.71}, "in_equilibrium_with": ["H₂ gas at 1000 K and 1 bar"]}}, "structure": {"cell": {"a": 7.922, "b": 7.937, "c": 6.629, "beta": 126.18}, "sites": [["Cu", "4b", 0, 0.2359, 0], ["Mg", "2a", 0.4812, 0, 0.4739], ["Si", "2a", 0.9988, 0, 0.4828], ["Se", "2a", 0.6395, 0, 0.2252], ["Se", "4b", 0.1235, 0.2298, 0.7423], ["S", "2a", 0.0955, 0, 0.2384]], "relaxed_in": "r²SCAN", "starting_structure": "a calculated one from the Open Quantum Materials Database"}, "ground_state": {"method": "r²SCAN", "program": "our DFT code", "energy_above_hull_meV_per_atom": 20, "magnetic_order": "none"}, "notes_on_the_results": {"notes": ["Aligned by the mean electrostatic potential, HSE06's valence-band top lies 0.67 eV below r²SCAN's, and its conduction-band bottom 0.09 eV above r²SCAN's, whose gap is 1.46 eV with the supercell's settings. Unless it is said below, a deep level stays put while those edges move, so its depth changes by that edge's shift.", "The level (+1/−1) takes more than one electron at once (negative U), and there the charge 0 lies 0.79 eV higher by a hydrogen-like estimate.", "At a charge of +1, it has 1 S at 1.40 Å, and one Cu atom has moved 0.8 Å away from it. At a charge of −1, it has 1 Si at 1.51 Å and 1 Mg at 2.06 Å."]}, "run_times": {"this_property": ["Our DFT code, r²SCAN single point (8 atoms, 60 k-points): 13 s on 4 vCPUs (AMD EPYC).", "Our DFT code, HSE06 single point with band energies (8 atoms, 100 k-points, bands at 3 k-points): 94 s on 16 vCPUs (AMD EPYC).", "Our DFT code, r²SCAN single point with band energies (8 atoms, 5×5×5 k-mesh, bands at 4 k-points): 16 s on 4 vCPUs (AMD EPYC).", "Our DFT code, r²SCAN DFPT Γ-point phonons, permittivity and Born charges with their ground state (8 atoms, 128 k-points, further k-points of its own for the field's response): 67 s on 16 vCPUs (AMD EPYC).", "pydefect, finite-size charge corrections, 12 runs: 2 to 3 s each on 4 vCPUs (AMD EPYC), summing to 26 s.", "Its runs, timed or not, include those on the perfect crystal, and any on an element, but not those behind its hull of competing phases."]}}